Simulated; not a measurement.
{"formula": "BaRh2Sn3", "space_group": "Cmcm", "property": "optical response and colour of a metal", "method": {"name": "r²SCAN", "program": "dft", "known_error": "In our tests on 21 metals, its reflectance near 633 nm missed the measured one by 4 percentage points in the median, but by 19 to 28 in copper, TiN and AuAl₂, and in an earlier test by 38 in VN."}, "notes": ["The spectrum is that of independent particles, without local fields or spin–orbit coupling. The free electrons' damping isn't calculated, but taken as 0.1 eV. The transitions between bands are smeared by 0.1 eV, and their lifetimes, which would smooth peaks and dips, are left out.", "A reflectance is a flat surface's at normal incidence, and the colour is that of its mirror reflection in daylight. They and ε are means over polarisations. The film is free-standing and has that mean ε, and the sunlight is AM1.5G. The sphere is far smaller than the wavelength, and a value for a range is a mean over photon energy.", "The lowest plasmon is taken as the first energy at which ε₁ rises through zero with an ε₂ under 2, or under 5 if that zero is sharp. The strongest peak of energy loss can lie far higher. Over 8 eV ε₁ often grazes zero, so the plasmon can be many eV wide, and another zero could have counted. Its energy hasn't been tested against measurement."], "structure": {"cell": {"a": 11.472, "b": 8.405, "c": 5.851}, "sites": [["Ba", "4c", 0, 0.1516, 0.25], ["Rh", "8e", 0.3106, 0, 0], ["Sn", "4c", 0, 0.5669, 0.25], ["Sn", "8g", 0.1952, 0.7896, 0.25]], "relaxed_in": "r²SCAN", "starting_structure": "a calculated one from the Alexandria database"}, "values": {"unscreened_plasma_energy_of_free_electrons_eV": 3.21, "least_unscreened_plasma_energy_over_polarisations_eV": 2.71, "polarisation_of_plasmon_and_onset": "along a", "lowest_plasmon_eV": 12.36, "interband_onset_eV": null, "reflectance_percent": {"450 nm": 46, "550 nm": 43, "633 nm": 46, "650 nm": 47}, "permittivity_at_633_nm": {"ε1": 0.9, "ε2": 13}, "interband_ε2": {"0.5 eV": 59, "0.75 eV": 37, "1 eV": 31, "1.25 eV": 23, "1.5 eV": 19, "2 eV": 13, "3 eV": 9.8, "5 eV": 9.1}, "colour_CIELAB": {"L*": 73, "a*": 2, "b*": -2, "C*": 2}, "sunlight_absorbed_by_an_opaque_piece_percent": 47, "daylight_through_a_10_nm_film_percent": 34, "width_of_hyperbolic_range_eV": 0.0, "absorption_of_a_small_sphere_in_water_um2_per_um3": {"400 to 700 nm": 18, "700 to 1350 nm": 6.4}, "mean_interband_ε2_from_800_to_2500_nm": 32}, "ground_state": {"method": "r²SCAN", "program": "dft", "energy_above_hull_meV_per_atom": 57, "magnetic_order": "none"}, "notes_on_the_results": {"notes": ["The free electrons' plasma energy is 3.21 eV (3.6 along a, 3.3 along b and 2.7 along c). The plasmon is given for light polarised along a, where the crystal conducts best. That polarisation's ε₁ first rises through zero at 3.49 eV, but with an ε₂ of 7.3 that is too damped to count as a plasmon. The lowest zero that is sharp, or has little loss, is the plasmon at 12.36 eV.", "For light polarised along a, the ε₂ of the transitions between bands is already over 1 at 0.3 eV, the lowest energy that is looked at, so no onset is given. A clear window, in which it stays under 1 just above the plasmon, is looked for only where the plasmon lies under 5 eV.", "At 633 nm, by axis, ε is −3.5 + 13i along a, 0.96 + 14i along b and 5.3 + 12i along c. Depending on the polarisation, it reflects 53% along a, 46% along b and 39% along c, a contrast of 14 points.", "The absorption of a small sphere of it in water has no strong, clear peak between 0.5 and 5 eV, but rises to 50 μm² per μm³ by 5 eV. The sphere's plasmon needs ε₁ near −3.5 and a small ε₂.", "From 0.53 eV to 3.49 eV, ε₁ is negative for one polarisation and positive for another, and that is the widest of several such stretches. But to count as hyperbolic it has to be larger in size than ε₂ in both, and no such range is 0.05 eV wide. Within that stretch it comes nearest at 1.20 eV, where ε is −15 + 30i along a, −11 + 29i along b and 9.2 + 18i along c."]}, "run_times": {"this_property": ["r²SCAN single point with independent-particle optics (12 atoms, 200 k-points, 100-point k-mesh for the optics, 197 bands, k·p interpolation between the k-points): 2.6 min on 4 vCPUs (AMD EPYC)."]}}